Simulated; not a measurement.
{"formula": "Ca2PtSnO6", "space_group": "P2_1/c", "property": "point defect", "of": {"defect": "Pt on Ca's site"}, "method": {"name": "HSE06 supercell at one k-point, with the atoms held where r²SCAN left them after a search in PBEsol, and corrected for its size", "program": "VASP 6.6.1, with our DFT code for the band gap and the permittivities, and pydefect 0.10.1 for the correction"}, "notes": ["Charges from +4 to 0 were calculated, in a supercell of 80 atoms whose images lie 10.9 Å apart. There, at one mean-value k-point, away from Γ, VASP relaxed 19 defect structures with PBEsol, and then, with r²SCAN, the best at each charge that the defect held. A relaxation stops, often at its first step in the second functional, once it is predicted to gain under 4 meV more in the first or 8 meV in the second, and that gain is counted. One that runs out of steps may have up to 50 meV left. The size correction (after Kumagai and Oba) uses a static permittivity of 12.8 to 15.7 by axis.", "Only the nearest neighbours are listed, so longer bonds may be left out.", "In such a compound of Pt, HSE06's gap may be too wide as well as too narrow, and the levels' depths err with it.", "The remaining notes are on the crystal's structure and ground state.", "In our tests on compounds of Rh, Ir, Pd, Pt or Au with oxygen or a halogen, the gap in r²SCAN was typically 30 to 50% narrower than HSE06's, which may itself be too wide."], "caution": "Some of these results are doubtful; see the notes after them.", "values": {"host_band_gap_eV": 2.76, "stable_charges": [2, 1, 0], "further_charges_may_be_stable": true, "transition_levels": [{"charges": "+2/+1", "above_valence_band_eV": 0.91, "below_conduction_band_eV": 1.85}, {"charges": "+1/0", "above_valence_band_eV": 1.35, "below_conduction_band_eV": 1.41}]}, "structure": {"cell": {"a": 5.456, "b": 5.64, "c": 9.451, "beta": 124.56}, "sites": [["Ca", "4e", 0.2319, 0.0589, 0.7487], ["Pt", "2a", 0, 0, 0], ["Sn", "2d", 0.5, 0, 0.5], ["O", "4e", 0.1398, 0.2014, 0.4462], ["O", "4e", 0.245, 0.6999, 0.4441], ["O", "4e", 0.3537, 0.0382, 0.2471]], "relaxed_in": "r²SCAN", "starting_structure": "a calculated one from the Alexandria database"}, "ground_state": {"method": "r²SCAN", "program": "our DFT code", "energy_above_hull_meV_per_atom": 37, "magnetic_order": "none"}, "notes_on_the_results": {"notes": ["VASP then ran HSE06 on three of the defect's structures and on the perfect cell, with the atoms held. Those are the states that were stable in r²SCAN or might become so, with any other spin that lay lowest in PBEsol but that neither of the two could hold, and the hybrid hasn't tested any other charge. The valence-band top is the perfect cell's highest level, moved by r²SCAN's step from its k-point to the true top, and the gap of 2.8 eV is HSE06's by our DFT code. These values leave out spin–orbit coupling, which narrows the ground state's gap by 0.09 eV.", "As the Fermi level rises through the gap, the defect's charge goes from +2 to +1, then 0. (+2/+1) lies 0.91 eV above the valence-band top and 1.85 eV below the conduction-band bottom. (+1/0) lies 1.35 eV above the valence-band top and 1.41 eV below the conduction-band bottom. No negative state was found to be stable in the gap.", "Counting from the valence-band top, the study from r²SCAN's energies, in the same gap, has (+2/+1) at 1.07 eV; (+1/0) at 1.48 eV.", "At a charge of +2, it has 6 O at 2.04 to 2.22 Å, where Ca had 8 O at 2.30 to 2.79 Å (of which 2 O are now 3.15 to 3.30 Å away), and lies 0.4 Å off the site. At a charge of +1, with one unpaired electron and 65% of the atoms' spin on one Pt, it has 5 O at 2.06 to 2.38 Å, where Ca had 8 O at 2.30 to 2.79 Å (of which 3 O are now 2.59 to 3.30 Å away), and lies 0.5 Å off the site. At a charge of 0, it has 5 O at 2.04 to 2.77 Å, where Ca had 8 O at 2.30 to 2.79 Å (of which 3 O are now 2.82 to 3.29 Å away), and lies 0.5 Å off the site.", "At a charge of +2, HSE06 leaves a force of 0.9 eV/Å, net of any in the perfect cell, on an atom, so that state might gain up to some tenths of an eV by relaxing.", "Where Pt has a partly filled d or f shell, its levels are less sure, since its structures and spins come from semilocal functionals, and a hybrid too can misplace such a shell. No run was made at a negative charge, since the search stops where PBEsol shows no level of the defect's own for more electrons, so such a state isn't ruled out."], "on_the_method": {"known_error": "This sort of defect wasn't checked systematically, but donors' levels deeper than 0.1 eV were 0.3 eV from measured ones on average, and anion vacancies' 0.5 eV."}}, "run_times": {"this_property": ["Our DFT code, r²SCAN single point (20 atoms, 36 k-points): 11 s on 4 vCPUs (AMD EPYC).", "Our DFT code, HSE06 single point with band energies (20 atoms, 40 k-points, bands at 2 k-points): 87 s on 16 vCPUs (AMD EPYC).", "Our DFT code, r²SCAN single point with band energies (20 atoms, 72 k-points, bands at 4 k-points): 14 s on 4 vCPUs (AMD EPYC).", "Our DFT code, r²SCAN DFPT Γ-point phonons, permittivity and Born charges with their ground state (20 atoms, 72 k-points, further k-points of its own for the field's response): 91 s on 16 vCPUs (AMD EPYC).", "pydefect, finite-size charge corrections, 17 runs: 2 to 3 s each on 4 vCPUs (AMD EPYC), summing to 40 s.", "Its runs, timed or not, include those on the perfect crystal, and the semilocal search for the defect's structures."]}}